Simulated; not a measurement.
{"formula": "HfRuIrIn", "space_group": "F-43m", "property": "electron–phonon coupling and superconductivity", "method": {"name": "Harmonic phonons and their coupling to the electrons by linear response in r²SCAN, without spin–orbit coupling, and then the isotropic Eliashberg equations, with an assumed μ* of 0.13, the conventional value (arXiv:cond-mat/9604124), which we take at the phonons' root mean square energy", "program": "dft", "known_error": "In our tests on 39 superconductors it gave 0.3 to 5.5 times the measured transition temperature, and typically 1.3 times, on 20 its λ was typically 1.5 times the value inferred from experiment, and a few metals that hardly superconduct, or don't, got transitions of up to 12 K."}, "notes": ["The mesh of phonons stands for a supercell 14 Å wide. The electrons' smearing of 0.4 eV, with which the phonons were calculated, can hide a weak charge-density wave. For the sums over the Fermi surface, the phonons and their coupling were interpolated onto a much denser mesh.", "Spin–orbit coupling is left out, which may matter with Ir.", "A transition temperature of zero means that none was found down to 0.1 K."], "caution": "Some of these results are doubtful; see the notes after them.", "structure": {"cell": {"a": 6.433}, "sites": [["Hf", "4a", 0, 0, 0], ["Ru", "4c", 0.25, 0.25, 0.25], ["Ir", "4d", 0.75, 0.75, 0.75], ["In", "4b", 0.5, 0.5, 0.5]], "relaxed_in": "r²SCAN", "starting_structure": "a calculated one from the Open Quantum Materials Database"}, "values": {"electron_phonon_coupling_lambda": 0.03, "lambda_by_the_element_that_moves": {"Hf": 0.01, "Ru": 0.01, "Ir": 0.01, "In": 0.01}, "three_lowest_branches_share_of_lambda_percent": 32, "most_strongly_coupled_share_of_the_zone_that_gives_half_of_lambda_percent": 6, "superconducting_temperature_K": 0.0, "superconducting_temperature_at_other_mu_star_K": {"0.10": 0, "0.16": 0}, "superconducting_temperature_anisotropic_K": 0.0, "sommerfeld_coefficient_with_phonon_enhancement_mJ_per_K2_per_mol_of_formula_units": 1.0, "states_of_both_spins_at_fermi_level_per_eV_per_atom": 0.1, "plasma_energy_eV": 1.6, "root_mean_square_fermi_speed_1e6_m_per_s": 0.39, "coupling_weighted_logarithmic_mean_phonon_energy_meV": 16, "coupling_weighted_root_mean_square_phonon_energy_meV": 20, "lambda_times_mean_square_phonon_energy_meV2": 13, "phonon_energy_below_which_half_of_lambda_lies_meV": 19, "highest_phonon_energy_meV": 28}, "ground_state": {"method": "r²SCAN", "program": "dft", "energy_above_hull_meV_per_atom": 0, "magnetic_order": "none"}, "notes_on_the_results": {"notes": ["With an eighth of the points on the mesh for the Fermi surface, λ comes out 3% lower. The density of states on the mesh for the Fermi surface is 5% above the converged one, so λ is probably about as much too high. The figure that is given for the states at the Fermi level is the converged one, and not the mesh's. The phonons' own mesh wasn't refined. The phonons were calculated directly at none of the wavevectors that would double the primitive cell, so an instability there could be missed."]}, "run_times": {"this_property": ["r²SCAN single point (4 atoms, 5×5×5 k-mesh): 6 s on 4 vCPUs (Intel Xeon).", "r²SCAN relaxation, 2 runs (4 atoms): 10 s (8×8×8 k-mesh, 3 steps) and 26 s (15×15×15 k-mesh, 2 steps) on 4 vCPUs (Intel Xeon).", "r²SCAN DFPT electron–phonon coupling with its ground state, Boltzmann resistivity and Eliashberg equations (4 atoms, 9×9×9 k-mesh, 3×3×3 q-mesh, 22×22×22 fine k- and q-mesh): 10 min on 16 vCPUs (Intel Xeon).", "Together these used 2.8 vCPU-hours."]}}